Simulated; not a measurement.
{"formula": "V2NiPt9", "space_group": "P4/mmm", "property": "relaxed structure and formation energy", "method": {"name": "r²SCAN", "program": "our DFT code", "known_error": "On magnetic metals in our tests, it missed measured formation enthalpies by 0.08 eV per atom and volumes by 2% on average. Its competing phases and elements may have used any of our builds. Put on one zero, their energies agreed within 0.13 meV per atom in nine of ten, but about one magnetic run in fifty ended in another state."}, "notes": ["A learned potential took the relaxation's first steps, and DFT finished it. No distortion of lower symmetry was looked for, except any that an order of spins or orbitals brings, so the crystal may be unstable against one.", "The values with spin–orbit coupling rest on a further run, with no atom moved and the spins started along c. All the others leave it out. In our tests on six compounds, our DFT code and VASP differed by 0.01 eV per atom on average in the coupling's effect on the formation energy.", "The hull is built from a list of measured and predicted phases of these elements, in the same method. Most of those were relaxed by a learned potential and then loosely by DFT, which in a few left the potential's cell as it was.", "In our tests the cohesive energies of 22 transition metals missed by 0.4 eV per atom on average, and a compound carries its elements' errors in proportion.", "The states at the Fermi level are averaged over about 0.1 eV.", "A label such as Pt1 counts that element's sites, in the structure's order.", "The formation energy is relative to bcc V, ferromagnetic fcc Ni and fcc Pt.", "Our list of phases has no other structure of this formula, so none was compared.", "r²SCAN can give a metal moments that are too large, or that the real one lacks, and can choose the wrong order."], "caution": "Some of these results are doubtful; see the notes after them.", "values": {"formation_energy_eV_per_atom": -0.396, "energy_above_hull_meV_per_atom": 0, "cohesive_energy_eV_per_atom": 5.82, "band_gap_eV": 0.0, "states_at_fermi_level_per_eV_per_atom": 0.92, "unenhanced_sommerfeld_coefficient_mJ_per_K2_per_mol_of_atoms": 2.16, "density_g_per_cm3": 18.16, "volume_Å3_per_atom": 14.6, "magnetic_order": "ferrimagnetic", "kind_of_order_is_decided_in_this_method": false, "net_moment_μB_per_formula_unit": 1.69, "formation_energy_with_spin_orbit_eV_per_atom": -0.383, "band_gap_with_spin_orbit_eV": 0.0, "states_at_fermi_level_with_spin_orbit_per_eV_per_atom": 0.92, "dimensions_of_bonding": 3, "is_polar": false, "nearest_neighbours_Å": {"V–Pt": 2.68, "Ni–Pt": 2.74, "Pt–Pt": 2.74}, "neighbours": {"V": "12 Pt (4 at 2.68, 4 at 2.74 and 4 at 2.81 Å) [cuboctahedron]", "Ni": "12 Pt (4 at 2.74 and 8 at 2.75 Å) [cuboctahedron]", "Pt1": "4 Ni at 2.74 Å and 8 Pt at 2.75 Å [cuboctahedron]", "Pt2": "8 Pt at 2.74 Å and 4 V at 2.81 Å [cuboctahedron]", "Pt3": "8 Pt at 2.74 Å and 4 V at 2.74 Å [cuboctahedron]", "Pt4": "2 V at 2.68 Å, 8 Pt (6 at 2.74 and 2 at 2.75 Å) and 2 Ni at 2.75 Å [cuboctahedron]"}, "shortest_distances_of_other_pairs_Å": {"V–Ni": 3.8, "V–V": 3.88, "Ni–Ni": 3.88}, "lowest_mixture_of_other_formulas": [{"formula": "VPt5", "space_group": "Cmmm", "share_of_atoms": 0.5, "formation_energy_eV_per_atom": -0.39, "structure_is_from": "Alexandria"}, {"formula": "VNiPt4", "space_group": "Cmmm", "share_of_atoms": 0.5, "formation_energy_eV_per_atom": -0.4, "structure_is_by_analogy": true}], "energy_above_that_mixture_meV_per_atom": -1}, "structure": {"cell": {"a": 3.878, "c": 11.648}, "sites": [["V", "2g", 0, 0, 0.3259], ["Ni", "1a", 0, 0, 0], ["Pt", "1c", 0.5, 0.5, 0], ["Pt", "2e", 0, 0.5, 0.5], ["Pt", "2h", 0.5, 0.5, 0.3336], ["Pt", "4i", 0, 0.5, 0.1673]], "relaxed_in": "r²SCAN", "before_relaxation": {"source": "a calculated one from the Alexandria database", "space_group": "P4/mmm", "cell": {"a": 3.908, "c": 11.708}, "sites": [["V", "2g", 0, 0, 0.3247], ["Ni", "1a", 0, 0, 0], ["Pt", "1c", 0.5, 0.5, 0], ["Pt", "2e", 0, 0.5, 0.5], ["Pt", "2h", 0.5, 0.5, 0.3345], ["Pt", "4i", 0, 0.5, 0.1689]]}}, "notes_on_the_results": {"notes": ["The magnetic order is undecided, since most of the net moment is that of Ni spins, alone or in chains or layers, on which the other spins' couplings largely cancel, and no order was obtained that differs only in that these alternate."]}, "run_times": {"relaxation_and_ground_state": ["The learned potential PET-OMat, first guess at the structure, which DFT may not use (12 atoms): 10 s on 4 vCPUs (AMD EPYC).", "Our DFT code, r²SCAN single point, 9 runs (12 atoms): from 18 s (243 k-points, light settings) to 77 s (243 k-points, spin-polarised, light settings) on 4 vCPUs (Intel Xeon), summing to 6.3 min.", "Our DFT code, r²SCAN single point, 14 runs (spin-polarised): from 12 s (12 atoms, 486 k-points) to 91 s (24 atoms, 324 k-points) on 16 vCPUs, summing to 8.6 min.", "Our DFT code, r²SCAN relaxation, 5 runs (spin-polarised, 4 steps): from 26 s (12 atoms, 256 k-points) to 91 s (24 atoms, 324 k-points) on 16 vCPUs (Intel Xeon), summing to 3.6 min.", "Our DFT code, r²SCAN single point with band energies (12 atoms, 648 k-points, bands at 126 k-points, spin-polarised): 63 s on 16 vCPUs (Intel Xeon).", "Our DFT code, r²SCAN single point with density of states (12 atoms, 128 k-points, 1,024-point k-mesh for the density of states, spin-polarised): 29 s on 16 vCPUs (Intel Xeon).", "Our DFT code, r²SCAN+SOC single point with density of states (12 atoms, 128 k-points, 1,024-point k-mesh for the density of states): 2.9 min on 16 vCPUs (Intel Xeon).", "Together these used 4.9 vCPU-hours."]}}